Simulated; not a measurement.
{"formula": "MnPt3Cu", "space_group": "Cmcm", "property": "Bader charges", "method": {"name": "r²SCAN, with Bader's analysis of the density", "program": "our DFT code", "known_error": "In our tests on over 100 crystals, our DFT code's and VASP's mean charges of an element differed by 0.01 e in the median, and by about 0.3 e at most, in perchlorates, where our DFT code's match a calculation with all the electrons."}, "notes": ["Sites are numbered by element in the order of the structure's list, and are given only where an element's atoms differ by 0.05 e or more.", "A Bader charge is not an oxidation state: in a salt it's usually smaller, and in an alloy it also counts how the atoms share the space.", "Our own script averages the atoms' charges, and gives any maximum of the density on a bond between two like atoms of a non-metal or metalloid to those atoms.", "Electrons between the atoms, as in an electride, count as an atom's unless the density has a maximum there.", "The values leave out spin–orbit coupling.", "The remaining notes are on the crystal's structure and ground state.", "r²SCAN can give a metal moments that are too large, or that the real one lacks, and can choose the wrong order."], "caution": "The crystal's structure or ground state is in some doubt; see the notes after the results.", "values": {"mean_charges_e": {"Mn": 1.06, "Pt": -0.46, "Cu": 0.31}, "charges_of_unlike_sites_e": {"Pt1": -0.35, "Pt2": -0.66, "Pt3": -0.36}, "mean_basin_volumes_Å3": {"Mn": 9.6, "Pt": 17.1, "Cu": 10.5}}, "structure": {"cell": {"a": 3.909, "b": 18.75, "c": 3.899}, "sites": [["Mn", "4c", 0, 0.1519, 0.25], ["Pt", "4c", 0, 0.5544, 0.25], ["Pt", "4c", 0, 0.7499, 0.25], ["Pt", "4c", 0, 0.9442, 0.25], ["Cu", "4c", 0, 0.3484, 0.25]], "relaxed_in": "r²SCAN", "starting_structure": "a calculated one from the Alexandria database"}, "ground_state": {"method": "r²SCAN", "program": "our DFT code", "energy_above_hull_meV_per_atom": 32, "magnetic_order": "antiferromagnetic"}, "notes_on_the_results": {"notes": ["The remaining notes are on the crystal's structure and ground state.", "A non-collinear magnetic order, of which none was calculated, is likely to be lower."]}, "run_times": {"this_property": ["Our DFT code, r²SCAN single point with Bader charges (20 atoms, 320 k-points, spin-polarised): 83 s on 16 vCPUs (AMD EPYC)."]}}